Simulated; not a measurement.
{"formula": "MnZn3", "space_group": "P6_3/mmc", "property": "optical response and colour of a metal", "method": {"name": "r²SCAN", "program": "dft", "known_error": "In our tests on 21 metals, its reflectance near 633 nm missed the measured one by 4 percentage points in the median, but by 19 to 28 in copper, TiN and AuAl₂, and in an earlier test by 38 in VN."}, "notes": ["The spectrum is that of independent particles, without local fields or spin–orbit coupling. The free electrons' damping isn't calculated, but taken as 0.1 eV. The transitions between bands are smeared by 0.1 eV, and their lifetimes, which would smooth peaks and dips, are left out.", "A reflectance is a flat surface's at normal incidence, and the colour is that of its mirror reflection in daylight. They and ε are means over polarisations. The film is free-standing and has that mean ε, and the sunlight is AM1.5G. The sphere is far smaller than the wavelength, and a value for a range is a mean over photon energy. The dip is the lowest clear local minimum from 390 to 750 nm, and its place is only rough.", "These are the figures of the magnetic order that is given, and can change much with that order. The plasma energy and colour can be far off if the moments are false.", "The lowest plasmon is taken as the first energy at which ε₁ rises through zero with an ε₂ under 2, or under 5 if that zero is sharp. The strongest peak of energy loss can lie far higher. Over 8 eV ε₁ often grazes zero, so the plasmon can be many eV wide, and another zero could have counted. Its energy hasn't been tested against measurement.", "The remaining notes are on the crystal's structure and ground state.", "r²SCAN can give a metal moments that are too large, or that the real one lacks, and can choose the wrong order."], "structure": {"cell": {"a": 5.474, "c": 4.309}, "sites": [["Mn", "2c", "1/3", "2/3", 0.25], ["Zn", "6h", 0.8331, 0.6662, 0.25]], "relaxed_in": "r²SCAN", "starting_structure": "a calculated one from the Open Quantum Materials Database"}, "values": {"unscreened_plasma_energy_of_free_electrons_eV": 7.11, "least_unscreened_plasma_energy_over_polarisations_eV": 6.97, "polarisation_of_plasmon_and_onset": "none, as they are those of the mean ε", "lowest_plasmon_eV": 13.88, "interband_onset_eV": null, "reflectance_percent": {"450 nm": 54, "550 nm": 48, "633 nm": 56, "650 nm": 59}, "permittivity_at_633_nm": {"ε1": -4.8, "ε2": 11}, "dip_in_reflectance": {"wavelength_nm": 570, "reflectance_percent": 46}, "interband_ε2": {"0.5 eV": 39, "0.75 eV": 29, "1 eV": 21, "1.25 eV": 15, "1.5 eV": 13, "2 eV": 11, "3 eV": 14, "5 eV": 11}, "plasmonic_quality_−ε1/ε2_at_633_nm": 0.42, "colour_CIELAB": {"L*": 76, "a*": 4, "b*": -4, "C*": 6}, "sunlight_absorbed_by_an_opaque_piece_percent": 33, "daylight_through_a_10_nm_film_percent": 31, "width_of_hyperbolic_range_eV": 0.0, "absorption_of_a_small_sphere_in_water_um2_per_um3": {"400 to 700 nm": 18, "700 to 1350 nm": 4.9}, "mean_interband_ε2_from_800_to_2500_nm": 22}, "ground_state": {"method": "r²SCAN", "program": "dft", "energy_above_hull_meV_per_atom": 0, "magnetic_order": "ferromagnetic"}, "notes_on_the_results": {"notes": ["The free electrons' plasma energy is 7.11 eV (7.0 across c and 7.4 along c). The mean ε₁ first rises through zero at 2.17 eV, but with an ε₂ of 13 that is too damped to count as a plasmon. The lowest zero that is sharp, or has little loss, is the plasmon at 13.88 eV.", "Up to 8 eV, the mean ε₂ of the transitions between bands has local peaks of 16 at 2.7 eV and 13 at 4.7 eV. It is already over 1 at 0.3 eV, the lowest energy that is looked at, so no onset is given. A clear window, in which it stays under 1 just above the plasmon, is looked for only where the plasmon lies under 5 eV.", "At 633 nm, depending on the polarisation, it reflects 57% across c and 52% along c, a contrast of 5 points.", "Between 0.5 and 5 eV, a small sphere of it in water absorbs with its most prominent peak at 2.04 eV, where its cross-section for each volume is 20 μm² per μm³ and ε is −3.2 + 9.8i for the polarisation that absorbs most. By 5 eV that cross-section has risen further, to 47. The sphere's plasmon needs ε₁ near −3.5 and a small ε₂.", "From 2.35 eV to 2.70 eV, ε₁ is negative for one polarisation and positive for another, and that is the widest of several such stretches. But to count as hyperbolic it has to be larger in size than ε₂ in both, and no such range is 0.05 eV wide. Within that stretch it comes nearest at 2.57 eV, where ε is −2.0 + 16i across c and 2.0 + 17i along c."]}, "run_times": {"this_property": ["r²SCAN single point with independent-particle optics (8 atoms, 972 k-points, 102 bands, k·p interpolation between the k-points, spin-polarised): 2.2 min on 4 vCPUs (AMD EPYC)."]}}